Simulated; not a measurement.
{"material": "amorphous Si₄₅C₂₂H₂₂N₁₁ at 2.372 g/cm³", "nominal_atomic_percent": {"C": 22.0, "H": 22.0, "N": 11.0, "Si": 45.0}, "how_its_cells_were_made": "Learned potentials (NEPs) cooled 6 melts of about 118 atoms (starting temperature 3300 to 4000 K) at 8 to 29 K/ps, at the stated density. Of several coolings of each, the amorphous one of lowest energy was annealed by the learned potential PET-MAD. The amorphous ones were 1 from NEP89 and 5 from the NEP fitted to PBEsol. VASP, in r²SCAN+rVV10 without spin, then relaxed each glass's atoms at 0 K. Springs hindered gas molecules from forming while it was hot. The density is an input. So fast a quench leaves far more dangling bonds than a real film has, and the composition may really crystallise or unmix.", "cell": "Number 4 of 6. One cell's values scatter about the glass's.", "atoms_in_the_cell": {"C": 27, "H": 27, "N": 13, "Si": 55}, "structure": {"method": "A learned potential's quench, last relaxed in r²SCAN+rVV10 by our DFT code.", "cubic_cell_side_angstrom": 11.331, "positions_angstrom": {"C": [[4.75, 7.32, 10.57], [0.98, 5.83, 5.33], [2.11, 2.71, 7.9], [4.13, 7.37, 7.65], [10.98, 11.08, 2.68], [6.49, 3.4, 7.88], [10.41, 7.2, 7.34], [7.01, 0.25, 10.62], [0.03, 0.53, 8.25], [3.77, 4.59, 6.16], [0.3, 2.72, 2.16], [8.26, 5.19, 6.49], [4.53, 1.55, 9.31], [10.98, 3.9, 7.33], [0.09, 1.61, 5.2], [9.13, 5.0, 9.33], [6.65, 3.22, 4.75], [8.85, 2.01, 6.44], [2.23, 9.08, 9.54], [1.65, 5.94, 8.44], [1.89, 10.61, 4.63], [4.57, 10.06, 5.91], [9.74, 4.15, 4.46], [1.62, 8.66, 6.66], [9.74, 7.13, 4.52], [7.1, 0.17, 5.03], [10.28, 10.35, 5.8]], "H": [[6.01, 3.5, 10.62], [5.3, 6.8, 5.19], [4.67, 5.0, 0.68], [7.56, 9.25, 8.81], [5.21, 2.0, 2.67], [6.6, 5.7, 0.27], [9.7, 8.67, 2.36], [6.48, 8.54, 7.11], [11.23, 5.59, 2.77], [1.2, 6.88, 1.77], [7.92, 7.84, 6.47], [9.17, 8.73, 0.33], [4.81, 4.36, 3.09], [3.84, 0.85, 0.62], [6.86, 3.64, 2.03], [5.33, 11.13, 1.4], [10.47, 7.94, 4.69], [7.34, 5.73, 3.82], [4.78, 7.0, 1.99], [3.0, 3.07, 2.11], [2.9, 2.88, 11.06], [11.02, 9.38, 10.2], [6.5, 9.24, 0.66], [7.76, 7.27, 2.43], [3.12, 1.84, 4.5], [9.68, 11.0, 10.22], [4.11, 9.93, 0.05]], "N": [[5.04, 9.87, 8.94], [7.76, 10.99, 2.12], [7.88, 9.17, 4.24], [4.7, 1.69, 6.42], [2.75, 11.28, 7.55], [4.18, 4.63, 9.06], [1.88, 0.73, 10.1], [11.25, 2.91, 10.22], [6.52, 6.15, 8.96], [6.77, 0.35, 7.8], [8.81, 2.12, 9.21], [9.06, 1.65, 3.5], [9.45, 1.49, 0.67]], "Si": [[0.13, 11.13, 4.5], [8.41, 10.13, 5.59], [2.88, 0.6, 3.71], [4.53, 10.08, 3.89], [1.84, 3.92, 2.48], [9.53, 3.79, 6.27], [5.78, 0.12, 9.3], [8.55, 1.1, 10.57], [10.53, 2.92, 0.57], [9.27, 0.54, 2.19], [0.33, 5.73, 7.14], [1.91, 5.82, 1.0], [5.68, 0.26, 6.21], [9.0, 6.87, 6.21], [7.55, 4.98, 8.22], [9.97, 6.74, 9.09], [0.93, 10.02, 1.59], [10.41, 0.82, 6.58], [4.15, 6.39, 0.77], [6.89, 10.42, 3.55], [4.06, 9.06, 10.17], [3.52, 1.48, 7.72], [1.73, 10.85, 8.86], [0.6, 6.21, 10.29], [11.07, 8.99, 7.04], [10.51, 2.59, 3.8], [10.08, 3.46, 9.02], [7.7, 1.98, 7.86], [0.99, 2.85, 6.34], [5.39, 3.32, 6.24], [9.79, 5.26, 11.21], [2.0, 7.44, 5.19], [7.84, 4.67, 4.73], [8.73, 8.02, 3.28], [5.31, 3.29, 9.32], [4.06, 6.47, 5.96], [2.85, 4.47, 7.98], [5.1, 8.95, 7.39], [4.8, 6.28, 8.99], [2.32, 9.14, 3.47], [0.88, 8.63, 10.84], [2.16, 4.35, 4.98], [1.11, 0.95, 2.14], [3.32, 1.48, 10.72], [8.79, 7.49, 10.94], [6.62, 6.81, 10.6], [2.7, 10.2, 6.22], [5.84, 3.29, 3.06], [6.64, 10.72, 0.81], [8.03, 10.3, 7.88], [0.92, 1.88, 9.22], [10.8, 5.67, 4.19], [2.33, 7.73, 8.14], [10.19, 10.54, 8.79], [7.91, 1.77, 4.82]]}}, "density": {"method": "It's an input.", "g_per_cm3": 2.37}, "pressure": {"method": "The static pressure at that density, in r²SCAN+rVV10 by our DFT code.", "known_error": "It was within 1.5 GPa of VASP's in 19 films. It depends on the quench, and isn't a prediction of a deposited film's stress.", "gpa": -3.2}, "thermal_conductivity": {"method": "Calculated by the harmonic theory of Allen and Feldman, in r²SCAN+rVV10 without spin, by our plane-wave PAW DFT code. That relaxed the cell's atoms again at its volume, to 0.003 eV/Å, and found its force constants by perturbation theory, at 500 eV and the k-point (¼, ¼, ¼). They were interpolated to 4×4×4 wavevectors, with the long-ranged forces of the Born charges. A mode's diffusivity sums its couplings to the others by the heat flux, and we gave that sum's delta function a Gaussian's standard deviation of 1.6 meV, which is four spacings of the lower half of the modes. The modes have Bose–Einstein statistics, and the structure is frozen at every temperature. Anharmonicity, the long free paths of sound waves, any electrons' heat and a film's interfaces are left out.", "known_error": "It failed its check, and can read far too low. For 17 films of silicon nitride, silicon and carbon at room temperature, it gave a median 0.7 of the measured value, and 0.4 to 1.0 for eight in ten. It told them apart no better than one constant does. Hydrogenated silicon came out at a third of the measured value, and a bulk diamond-like carbon at under a tenth. Three carbon films read 0.8 to 1.5 at room temperature, and 0.4 to 0.9 at 100 K.", "cautions": ["Some of these results are doubtful; see the notes after them."], "at_300_k_w_per_m_k": 0.827, "along_x_y_and_z_at_300_k_w_per_m_k": [0.941, 0.859, 0.682], "by_temperature_w_per_m_k": {"100 K": 0.359, "150 K": 0.54, "200 K": 0.669, "250 K": 0.761, "300 K": 0.827, "400 K": 0.914, "500 K": 0.964, "600 K": 0.995}, "notes_on_the_results": {"cautions": ["In this cell, halving or doubling the Gaussian changes the value at 100 K by 15%."]}}, "dielectric_response": {"method": "Perturbation theory in r²SCAN+rVV10 by our DFT code, on a shifted 2×2×2 mesh, with the ions' part from the harmonic modes at Γ. One soft mode can dominate that part in a cell.", "known_error": "These weren't checked against measurements, and defect levels in a quenched cell's gap can inflate them. In 16 cells the electronic constant was a median 7% above that of a method in VASP, and the static one 11%.", "electronic_dielectric_constant": 7.41, "static_dielectric_constant": 11.3, "mean_born_charges_e": {"C": -2.5, "H": -0.54, "N": -2.87, "Si": 2.17}}, "run_times": ["r²SCAN+rVV10 relaxation, perturbation theory with a field and Allen–Feldman sums in our DFT code (122 atoms): 634 s on 16 vCPUs (AMD EPYC)."]}